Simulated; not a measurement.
{"formula": "Ga(NH3)F3", "space_group": "Aem2", "property": "band gap under pressure", "method": {"name": "r²SCAN+rVV10, from cells of slightly less and more volume with the shape and atoms relaxed, at 0 K", "program": "dft", "known_error": "In our tests of r²SCAN on nine mostly stiff crystals without moments, the gap's dE/d ln V was on average 1.0 eV from the measured one and its dE/dP 7 meV per GPa, though a soft crystal's error per GPa can be many times that."}, "notes": ["Its molecules, chains or layers are only weakly bound to one another, so the modulus, and any slope per GPa, is rough.", "The remaining notes are on the crystal's structure and ground state.", "The gap in r²SCAN+rVV10 is typically 20 to 30% too narrow, by our tests."], "caution": "Some of these results are doubtful; see the notes after them.", "values": {"gap_slope_with_pressure_meV_per_GPa": 54.5, "gap_slope_with_log_volume_eV": -2.92, "least_direct_gap_slope_with_log_volume_eV": -2.56, "hydrostatic_bulk_modulus_GPa": 53.7}, "structure": {"cell": {"a": 5.416, "b": 5.428, "c": 9.566}, "sites": [["Ga", "4c", 0.2514, 0.25, 0], ["N", "4c", 0.2022, 0.25, 0.2038], ["H", "4c", 0.0198, 0.25, 0.2319], ["H", "8d", 0.2813, 0.0981, 0.2481], ["F", "4a", 0, 0, 0.4765], ["F", "4b", 0.5, 0, 0.0175], ["F", "4c", 0.2951, 0.25, 0.8087]], "relaxed_in": "r²SCAN+rVV10", "starting_structure": "a measured one from the Crystallography Open Database"}, "ground_state": {"method": "r²SCAN+rVV10", "program": "dft", "energy_above_hull_meV_per_atom": 0, "band_gap_eV": 6.34, "magnetic_order": "none"}, "notes_on_the_results": {"notes": ["With 2% less and more volume (steps of 0.02 in ln V), and the shape and atoms relaxed, the pressure changes by +1.14 and −1.00 GPa, which is a bulk modulus of 53.7 GPa. Each 1% of volume changes a by 0.19%, b by 0.15% and c by 0.66%.", "The r²SCAN+rVV10 gap changes by +59 meV when squeezed and by −58 meV when stretched, so dE/d ln V is −2.92 eV and dE/dP is 54.5 meV per GPa.", "The least direct gap changes by +52 meV when squeezed and by −51 meV when stretched, so its dE/d ln V is −2.56 eV and its dE/dP is 47.7 meV per GPa.", "Its elastic constants didn't settle whether the structure is mechanically stable, and these results are for it with its symmetry kept."]}, "run_times": {"this_property": ["r²SCAN+rVV10 relaxation in a fixed cell, 6 runs (16 atoms, 256 k-points): from 8 s (1 step) to 30 s (6 steps) on 16 vCPUs (AMD EPYC), summing to 1.7 min.", "r²SCAN+rVV10 single point with band energies, 3 runs (16 atoms, 72 k-points, bands at 33 k-points): 11 s each on 4 vCPUs (AMD EPYC), summing to 33 s.", "Together these used 30 vCPU-minutes."]}}